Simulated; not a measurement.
{"formula": "Fe7(HPO4)4(PO4)2", "space_group": "P-1", "property": "magnetic ground state among collinear orders", "method": {"name": "r²SCAN+U (U = 2.5 eV on Fe)", "program": "dft", "known_error": "On oxides and halides with a U in our tests, it told rightly whether a magnet has a net moment or is an antiferromagnet in 158 of 184, missed measured ordered moments by 0.3 μB on average, and gave an order to 10 of 11 that really have none. Its competing phases and elements may have used any of our builds. Put on one zero, their energies agreed within 0.13 meV per atom in nine of ten, but about one magnetic run in fifty ended in another state."}, "notes": ["The moments are spins alone, and a site's is that within a sphere whose radius is about 0.4 of its atom's shortest bond.", "A label such as Fe1 counts that element's sites, in the structure's order.", "In our tests on oxides, the gap in r²SCAN with a U missed measured ones by 0.5 eV on average, and was about as often too wide as too narrow."], "caution": "Some of these results are doubtful; see the notes after them.", "values": {"magnetic_order": "ferrimagnetic", "kind_of_order_is_decided_in_this_method": false, "net_moment_μB_per_formula_unit": 4.0, "magnetisation_T": 0.11, "site_moments_μB": {"Fe1": -3.53, "Fe2": 3.49, "Fe3": 3.4, "Fe4": -3.41, "O1": 0.05, "O2": 0.05, "O6": -0.03, "O9": -0.04, "O10": 0.04}, "list_of_orders": [{"order": "spins opposed in none of the Fe4–Fe4 pairs at 3.17 Å, none of the Fe2–Fe2 pairs at 3.23 Å, none of the Fe3–Fe4 pairs at 3.26 Å, all of the Fe1–Fe3 pairs at 3.48 Å and none of the Fe1–Fe4 pairs at 3.71 Å", "energy_meV_per_magnetic_atom": -3.1}, {"order": "spins opposed in all of the Fe4–Fe4 pairs at 3.17 Å, none of the Fe2–Fe2 pairs at 3.23 Å, none of the Fe3–Fe4 pairs at 3.26 Å, all of the Fe1–Fe3 pairs at 3.48 Å and all of the Fe1–Fe4 pairs at 3.71 Å", "energy_meV_per_magnetic_atom": -2.7}, {"order": "spins opposed in none of the Fe4–Fe4 pairs at 3.17 Å, all of the Fe2–Fe2 pairs at 3.23 Å, none of the Fe3–Fe4 pairs at 3.26 Å, all of the Fe1–Fe3 pairs at 3.48 Å and none of the Fe1–Fe4 pairs at 3.71 Å", "energy_meV_per_magnetic_atom": -2.6}, {"order": "the ground state's order (spins opposed in none of the Fe4–Fe4 pairs at 3.17 Å, none of the Fe2–Fe2 pairs at 3.23 Å, all of the Fe3–Fe4 pairs at 3.26 Å, all of the Fe1–Fe3 pairs at 3.48 Å and none of the Fe1–Fe4 pairs at 3.71 Å)", "energy_meV_per_magnetic_atom": -2.4}, {"order": "parallel spins", "energy_meV_per_magnetic_atom": 0}]}, "structure": {"cell": {"a": 6.606, "b": 8.024, "c": 9.445, "alpha": 103.32, "beta": 109.65, "gamma": 101.39}, "sites": [["Fe", "1a", 0, 0, 0], ["Fe", "2i", 0.0554, 0.7097, 0.5145], ["Fe", "2i", 0.2662, 0.8079, 0.2758], ["Fe", "2i", 0.3909, 0.4569, 0.1182], ["H", "2i", 0.1833, 0.8773, 0.8095], ["H", "2i", 0.3375, 0.258, 0.5806], ["P", "2i", 0.0855, 0.5812, 0.8306], ["P", "2i", 0.2263, 0.1426, 0.7779], ["P", "2i", 0.4073, 0.2215, 0.3692], ["O", "2i", 0.0157, 0.1651, 0.6613], ["O", "2i", 0.0569, 0.545, 0.6559], ["O", "2i", 0.1022, 0.7796, 0.9025], ["O", "2i", 0.1218, 0.5427, 0.1651], ["O", "2i", 0.2155, 0.9369, 0.7298], ["O", "2i", 0.2321, 0.1862, 0.9456], ["O", "2i", 0.2727, 0.0424, 0.2322], ["O", "2i", 0.2571, 0.255, 0.4693], ["O", "2i", 0.3016, 0.5416, 0.921], ["O", "2i", 0.3818, 0.7966, 0.5097], ["O", "2i", 0.4345, 0.2429, 0.7582], ["O", "2i", 0.4529, 0.3735, 0.3068]], "relaxed_in": "r²SCAN+U (U = 2.5 eV on Fe)", "starting_structure": "a measured one from the Crystallography Open Database"}, "ground_state": {"method": "r²SCAN+U", "program": "dft", "energy_above_hull_meV_per_atom": 3}, "notes_on_the_results": {"notes": ["By their coarse meshes of k-points, the list's energies can be several meV off.", "The magnetic order is undecided, since the lowest states are too close to rank with confidence. One of them has opposed spins and no net moment, and the values are for another. Spins are parallel out to 3.23 Å, and opposed in all of the Fe3–Fe4 pairs at 3.26 Å and in all of the Fe1–Fe3 pairs at 3.48 Å.", "No state is clearly lower than this one, of those found from 47 collinear starts. The list's distances and energies, per Fe, are from rougher runs with fewer k-points, on the structure relaxed from parallel spins. With the full k-points, and relaxed only where that promised a gain, this state lies 2.4 meV per Fe below parallel spins. Relaxing this order promised next to no gain, so its structure is the one to which the parallel start relaxed. The list leaves out further states, from −2.5 up.", "The electrons with a U may settle in several states, and this is the lowest that a search found in this cell."]}}